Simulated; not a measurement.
{"formula": "Sc2MnSi", "space_group": "Amm2", "property": "relaxed structure and formation energy", "method": {"name": "r²SCAN", "program": "dft", "known_error": "On magnetic metals in our tests, it missed measured formation enthalpies by 0.08 eV per atom and volumes by 2% on average. Its competing phases and elements may have used any of our builds. Put on one zero, their energies agreed within 0.13 meV per atom in nine of ten, but about one magnetic run in fifty ended in another state."}, "notes": ["The hull is built from a list of measured and predicted phases of these elements, in the same method. Most of those were relaxed by a learned potential and then loosely by DFT, which in a few left the potential's cell as it was.", "In our tests the cohesive energies of 22 transition metals missed by 0.4 eV per atom on average, and a compound carries its elements' errors in proportion.", "The states at the Fermi level are averaged over about 0.1 eV.", "A label such as Sc1 counts that element's sites, in the structure's order.", "The formation energy is relative to hcp Sc (ferromagnetic in r²SCAN, unlike the real metal; the moments lower that metal by about 40 meV per Sc atom), antiferromagnetic δ-Mn (lower in r²SCAN than its usual form) and diamond Si.", "r²SCAN can give a metal moments that are too large, or that the real one lacks, and can choose the wrong order."], "caution": "Some of these results are doubtful; see the notes after them.", "structure": {"cell": {"a": 4.128, "b": 3.477, "c": 10.485}, "sites": [["Sc", "2a", 0, 0, 0], ["Sc", "2b", 0.5, 0, 0.2982], ["Mn", "2a", 0, 0, 0.7159], ["Si", "2b", 0.5, 0, 0.5795]], "relaxed_in": "r²SCAN", "before_relaxation": {"source": "a guess, made by putting other elements into a known structure and scaling its cell", "space_group": "Amm2", "cell": {"a": 3.743, "b": 3.951, "c": 10.093}, "sites": [["Sc", "2a", 0, 0, 0], ["Sc", "2b", 0.5, 0, 0.2824], ["Mn", "2a", 0, 0, 0.7116], ["Si", "2b", 0.5, 0, 0.5806]]}}, "values": {"formation_energy_eV_per_atom": -0.484, "energy_above_hull_meV_per_atom": 96, "cohesive_energy_eV_per_atom": 4.47, "band_gap_eV": 0.0, "states_at_fermi_level_per_eV_per_atom": 0.61, "unenhanced_sommerfeld_coefficient_mJ_per_K2_per_mol_of_atoms": 1.43, "density_g_per_cm3": 3.82, "volume_Å3_per_atom": 18.82, "magnetic_order": "ferromagnetic", "kind_of_order_is_decided_in_this_method": true, "net_moment_μB_per_formula_unit": 2.66, "dimensions_of_bonding": 3, "is_polar": true, "nearest_neighbours_Å": {"Mn–Si": 2.51, "Sc–Si": 2.82, "Sc–Mn": 2.83}, "neighbours": {"Sc1": "4 Si at 2.82 Å, 3 Mn (2 at 2.85 and 1 at 2.98 Å) and 6 Sc (4 at 3.43 and 2 at 3.48 Å)", "Sc2": "4 Mn at 2.83 Å, 3 Si (2 at 2.88 and 1 at 2.95 Å) and 6 Sc (4 at 3.43 and 2 at 3.48 Å)", "Mn": "2 Si at 2.51 Å (111° apart) and 7 Sc (4 at 2.83, 2 at 2.85 and 1 at 2.98 Å)", "Si": "2 Mn at 2.51 Å (111° apart) and 7 Sc (4 at 2.82, 2 at 2.88 and 1 at 2.95 Å)"}, "shortest_distances_of_other_pairs_Å": {"Mn–Mn": 3.48, "Si–Si": 3.48}, "lowest_mixture_of_other_formulas": [{"formula": "Sc5Si3", "space_group": "P6_3/mcm", "share_of_atoms": 0.571, "formation_energy_eV_per_atom": -0.81, "structure_is_from": "the Materials Project"}, {"formula": "ScMn2", "space_group": "Fd-3m", "share_of_atoms": 0.321, "formation_energy_eV_per_atom": -0.138, "structure_is_by_analogy": true}, {"formula": "ScMnSi", "space_group": "Pnma", "share_of_atoms": 0.107, "formation_energy_eV_per_atom": -0.679, "structure_is_by_analogy": true}], "energy_above_that_mixture_meV_per_atom": 96}, "notes_on_the_results": {"notes": ["DFT reaches this structure both by itself and after a learned potential has taken the relaxation's first steps. No distortion of lower symmetry was looked for, except any that an order of spins or orbitals brings, so the crystal may be unstable against one.", "The crystal's relaxation moved far from the starting structure.", "Another structure of this formula, one from the Materials Project in space group Fm-3m, lies 140 meV per atom above the crystal."]}, "run_times": {"relaxation_and_ground_state": ["The learned potential PET-OMat, first guess at the structure, which DFT may not use (4 atoms): 8 s on 4 vCPUs (AMD EPYC).", "r²SCAN single point, 9 runs (spin-polarised): from 6 s (4 atoms, 144 k-points) to 18 s (8 atoms, 288 k-points, light settings) on 4 vCPUs (AMD EPYC), summing to 1.8 min.", "r²SCAN single point, 9 runs (spin-polarised): from 10 s (8 atoms, 288 k-points, light settings) to 23 s (16 atoms, 144 k-points, light settings) on 16 vCPUs (AMD EPYC), summing to 2.3 min.", "r²SCAN relaxation, 4 runs (spin-polarised): from 11 s (4 atoms, 540 k-points, 6 steps) to 45 s (4 atoms, 3,000 k-points, 7 steps) on 16 vCPUs (AMD EPYC), summing to 91 s.", "r²SCAN relaxation, 2 runs (4 atoms, 200 k-points, spin-polarised): 11 s (2 steps) and 16 s (7 steps) on 4 vCPUs (AMD EPYC).", "r²SCAN single point with band energies (4 atoms, 3,000 k-points, bands at 446 k-points, spin-polarised): 29 s on 16 vCPUs (AMD EPYC).", "Together these used 78 vCPU-minutes."]}}